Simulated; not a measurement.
{"formula": "Ag2SnV3S6", "space_group": "P-62m", "property": "Mössbauer parameters", "of": {"nucleus": "119Sn"}, "method": {"name": "r²SCAN", "program": "dft", "known_error": "In our tests its isomer shifts missed 27 measured ones by 0.12 mm/s on average, and its splittings were typically a quarter off, and too large for tin(II)."}, "notes": ["The parameters are for atoms at rest. Velocities are for the γ ray of 23.87 keV. The splitting has the sign of eQVzz, for the excited level's tabulated quadrupole moment Q of −132 mb (Stone, IAEA, INDC(NDS)-0833, 2021).", "The hyperfine field rests on the calculated magnetic order, leaves out its orbital and dipolar parts, and isn't given as a value. At Sb in Pd₂MnSb it was 15% too large (Phys. Rev. C 13, OSTI 7362589).", "The isomer shift is against CaSnO₃ or SnO₂, from the density at the nucleus by a straight line that is fitted to the measured shifts of 27 sites. How well it ranks similar crystals hasn't been tested.", "Spin–orbit coupling is left out, which can move the gradients at and beside Sn. In our tests it moved some heavy elements' by next to nothing, and Bi's in Bi₂Se₃ by over half.", "The gradients are those of the magnetic state, whose order, uneven filling of the orbitals or slight distortion can give a site a gradient or an asymmetry that the structure's symmetry forbids.", "The remaining notes are on the crystal's structure and ground state.", "Without a U, r²SCAN can turn an insulating sulfide or selenide with moments into a metal, as r²SCAN did GaV₄S₈ in our tests, though most such metals had no gap in HSE06 either."], "caution": "The crystal's structure or ground state is in some doubt; see the notes after the results.", "values": {"sites": {"Sn": {"isomer_shift_mm_per_s": 2.66, "quadrupole_splitting_mm_per_s": -0.87, "Vzz_1e21_V_per_m2": 10.5, "asymmetry": 0.06, "Vzz_axis": "along c (towards a neighbouring S)", "contact_hyperfine_field_T": null}}}, "structure": {"cell": {"a": 5.503, "c": 8.099}, "sites": [["Ag", "2c", "1/3", "2/3", 0], ["Sn", "1a", 0, 0, 0], ["V", "3g", 0.3393, 0, 0.5], ["S", "2e", 0, 0, 0.3285], ["S", "4h", "1/3", "2/3", 0.3177]], "relaxed_in": "r²SCAN", "starting_structure": "a calculated one, made by putting other elements into a structure from the Materials Project or the Crystallography Open Database and relaxing it with the learned potential PET-OMat"}, "ground_state": {"method": "r²SCAN", "program": "dft", "energy_above_hull_meV_per_atom": 130, "magnetic_order": "antiferromagnetic"}, "notes_on_the_results": {"notes": ["At Sn the calculation gives a contact hyperfine field of size 3.1 T.", "By Löwdin's projections, Sn's valence shell holds 1.75 s and 2.52 p electrons, of which the p orbital along the axis of Vzz holds 0.60 electrons, and the two across it 0.96 each on average. These counts move charge from anions to cations, so they compare only between sites with like neighbours, and to about 0.03 electron. In our tests such counts followed large changes of a gradient, but not always those of about 10%. In a few test crystals an s electron was worth about +3.6 mm/s of shift, and a p electron −0.4.", "The remaining notes are on the crystal's structure and ground state.", "DFT often gives a metal weak moments that the real one lacks, so this one's may not be real.", "In its magnetic order, a distortion shifts atoms by up to 0.02 Å, which is averaged out in the structure that is given."]}, "run_times": {"this_property": ["r²SCAN single point with electric field gradients, 2 runs (24 atoms, spin-polarised): 3.6 min (224 k-points) and 6.8 min (450 k-points) on 16 vCPUs (AMD EPYC).", "r²SCAN single point (24 atoms, 300 k-points, spin-polarised): 6.7 min on 16 vCPUs (AMD EPYC).", "Together these used 4.5 vCPU-hours."]}}